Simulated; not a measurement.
{"formula": "Bi2Ti4O11", "space_group": "C2/m", "property": "orbital make-up of the electronic states", "method": {"name": "r²SCAN, with Löwdin's projections of the states", "program": "our DFT code", "known_error": "In our tests on 61 crystals, our DFT code and VASP agreed within 0.05 eV on a centre and 1 point on a share nine times in ten, but another choice of orbitals often changes a share by 10 to 60% of itself, and typically moves a centre by 0.1 eV, or by 0.3 for an early metal's d and 0.7 for a metal's p."}, "notes": ["Our DFT code projects the states on free atoms' orbitals, made orthogonal by Löwdin's method, and our own script averages over energy, so counts and shares are approximate.", "A shell's centre is the mean energy of the middle 80% of its filled states, over all its element's atoms, and its marks are the means around their 10% and 90% points. Its count includes its share of the bonds, so a formally empty shell has one too.", "What a shell has below the lowest energy that is counted, as in the 2s bands of N, O and F, is left out, so its count can be short.", "Energies are from the valence-band top, and states are counted down to −12 eV, or −17 for Bi 6s. A shell may have gaps between its marks, so its centre is a mean and needn't be a level. Weight in a distant band can pull a mark far out, and the centre too.", "The shares of the highest filled and the lowest empty state are means over any states that are degenerate with them. Those within 0.3 eV can differ, since a flatter band nearby can outweigh that state.", "The rest of the states lies in shells that aren't named, such as most elements' outer s, or in no orbital, as between the atoms. Most metals' empty p shells aren't projected on, so their neighbours' counts and shares take in part of that weight.", "These states are calculated without spin–orbit coupling, which would split Bi 6p."], "values": {"filled_shells": {"Bi 6s": {"electrons_per_atom": 1.8, "centre_eV": -8.3, "lower_mark_eV": -9.8, "upper_mark_eV": -1.2}, "Bi 6p": {"electrons_per_atom": 1.3, "centre_eV": -3.46, "lower_mark_eV": -5.0, "upper_mark_eV": -1.1}, "Ti 3d": {"electrons_per_atom": 1.9, "centre_eV": -3.45, "lower_mark_eV": -4.7, "upper_mark_eV": -1.6}, "O 2p": {"electrons_per_atom": 4.9, "centre_eV": -2.58, "lower_mark_eV": -4.6, "upper_mark_eV": -0.8}}, "shares_within_0.3_eV_of_the_valence_band_top_percent": {"O 2p": 88, "Bi 6s": 6, "Bi 6p": 3, "Ti 3d": 1, "the rest": 1}, "shares_within_0.3_eV_of_the_conduction_band_bottom_percent": {"Ti 3d": 92, "O 2p": 5, "Bi 6p": 3, "the rest": 1}, "shares_of_the_highest_filled_state_percent": {"O 2p": 89, "Bi 6s": 6, "Bi 6p": 3, "Ti 3d": 1, "the rest": 1}, "shares_of_the_lowest_empty_state_percent": {"Ti 3d": 96, "O 2p": 2, "Bi 6p": 2}}, "structure": {"cell": {"a": 14.723, "b": 3.777, "c": 10.164, "beta": 132.79}, "sites": [["Bi", "4i", 0.3898, 0, 0.1404], ["Ti", "4i", 0.1191, 0, 0.5331], ["Ti", "4i", 0.1618, 0, 0.2183], ["O", "2a", 0, 0, 0], ["O", "4i", 0.0633, 0, 0.6683], ["O", "4i", 0.1255, 0, 0.3551], ["O", "4i", 0.2094, 0, 0.0501], ["O", "4i", 0.2994, 0, 0.7601], ["O", "4i", 0.3547, 0, 0.4291]], "relaxed_in": "r²SCAN", "starting_structure": "a calculated one from the Materials Project"}, "ground_state": {"method": "r²SCAN", "program": "our DFT code", "energy_above_hull_meV_per_atom": 0, "magnetic_order": "none"}, "notes_on_the_results": {"notes": ["The remaining notes are on the crystal's structure and ground state.", "Without spin–orbit coupling, a wide gap in r²SCAN of an oxide of Bi is typically within about 10% of the measured edge of absorption."]}, "run_times": {"this_property": ["Our DFT code, r²SCAN single point with density of states (17 atoms, 7×7×7 k-mesh, 16×16×16 k-mesh for the density of states): 2.7 min on 16 vCPUs (Intel Xeon)."]}}